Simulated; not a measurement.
{"formula": "La6CP2S3", "space_group": "C2/m", "property": "optical response and colour of a metal", "method": {"name": "r²SCAN+rVV10", "program": "dft", "known_error": "In our tests on 21 metals, its reflectance near 633 nm missed the measured one by 4 percentage points in the median, but by 19 to 28 in copper, TiN and AuAl₂, and in an earlier test by 38 in VN."}, "notes": ["The spectrum is that of independent particles, without local fields or spin–orbit coupling. The free electrons' damping isn't calculated, but taken as 0.1 eV. The transitions between bands are smeared by 0.1 eV, and their lifetimes, which would smooth peaks and dips, are left out.", "A reflectance is a flat surface's at normal incidence, and the colour is that of its mirror reflection in daylight. They and ε are means over polarisations. The film is free-standing and has that mean ε, and the sunlight is AM1.5G. The sphere is far smaller than the wavelength, and a value for a range is a mean over photon energy. The dip is the lowest clear local minimum from 390 to 750 nm, and its place is only rough.", "r²SCAN+rVV10 misplaces the f levels of La, so the transitions from or to them are unreliable.", "The lowest plasmon is taken as the first energy at which ε₁ rises through zero with an ε₂ under 2, or under 5 if that zero is sharp. The strongest peak of energy loss can lie far higher. Over 8 eV ε₁ often grazes zero, so the plasmon can be many eV wide, and another zero could have counted. Its energy hasn't been tested against measurement."], "values": {"unscreened_plasma_energy_of_free_electrons_eV": 3.54, "least_unscreened_plasma_energy_over_polarisations_eV": 3.37, "polarisation_of_plasmon_and_onset": "none, as they are those of the mean ε", "lowest_plasmon_eV": 11.64, "interband_onset_eV": null, "reflectance_percent": {"450 nm": 26, "550 nm": 23, "633 nm": 18, "650 nm": 17}, "permittivity_at_633_nm": {"ε1": 5.3, "ε2": 2.3}, "dip_in_reflectance": {"wavelength_nm": 740, "reflectance_percent": 15}, "interband_ε2": {"0.5 eV": 4.7, "0.75 eV": 2.5, "1 eV": 1.2, "1.25 eV": 1.7, "1.5 eV": 2.6, "2 eV": 2.2, "3 eV": 5.1, "5 eV": 7.3}, "colour_CIELAB": {"L*": 55, "a*": -5, "b*": -5, "C*": 7}, "sunlight_absorbed_by_an_opaque_piece_percent": 67, "daylight_through_a_10_nm_film_percent": 66, "width_of_hyperbolic_range_eV": 0.0, "absorption_of_a_small_sphere_in_water_um2_per_um3": {"400 to 700 nm": 9.3, "700 to 1350 nm": 18}, "mean_interband_ε2_from_800_to_2500_nm": 2.1}, "structure": {"cell": {"a": 18.162, "b": 4.133, "c": 8.393, "beta": 103.67}, "sites": [["La", "4i", 0.155, 0, 0.0793], ["La", "4i", 0.1664, 0, 0.5811], ["La", "4i", 0.5, 0, 0.7773], ["C", "2a", 0, 0, 0], ["P", "4i", 0.3339, 0, 0.667], ["S", "2c", 0, 0, 0.5], ["S", "4i", 0.3313, 0, 0.1655]], "relaxed_in": "r²SCAN+rVV10", "starting_structure": "a calculated one from the Alexandria database"}, "ground_state": {"method": "r²SCAN+rVV10", "program": "dft", "energy_above_hull_meV_per_atom": 34, "magnetic_order": "none"}, "notes_on_the_results": {"notes": ["The free electrons' plasma energy is 3.54 eV (3.7 along b, 3.5 at 38° from c and 3.4 at 24° from a). The mean ε₁ first rises through zero at 1.23 eV, but with an ε₂ of 2.2 that is too damped to count as a plasmon. With such a loss a zero counts only if its width is under a fifth of its energy, and this one's width is 0.25 eV, which depends on the assumed damping. The lowest zero that is sharp, or has little loss, is the plasmon at 11.64 eV.", "Up to 8 eV, the mean ε₂ of the transitions between bands has local peaks of 5.8 at 3.4 eV, 9.1 at 6.2 eV and 7.7 at 7.3 eV. It is already over 1 at 0.3 eV, the lowest energy that is looked at, so no onset is given. A clear window, in which it stays under 1 just above the plasmon, is looked for only where the plasmon lies under 5 eV.", "At 633 nm, depending on the polarisation, the reflectance runs from 17 to 19%, a contrast of 2 points.", "Between 0.5 and 5 eV, a small sphere of it in water absorbs with its most prominent peak at 1.09 eV, where its cross-section for each volume is 54 μm² per μm³ and ε is −3.8 + 1.8i for the polarisation that absorbs most. The sphere's plasmon needs ε₁ near −3.5 and a small ε₂.", "From 6.36 eV to 6.72 eV, ε₁ is negative for one polarisation and positive for another, and that is the widest of several such stretches. But to count as hyperbolic it has to be larger in size than ε₂ in both, and no such range is 0.05 eV wide. Within that stretch it comes nearest at 6.43 eV, where ε is −0.68 + 8.4i nearly perpendicular to the bc plane and 0.65 + 8.0i along b."]}, "run_times": {"this_property": ["r²SCAN+rVV10 single point with independent-particle optics (12 atoms, 240 k-points, 120-point k-mesh for the optics, 207 bands, k·p interpolation between the k-points): 67 s on 16 vCPUs (AMD EPYC)."]}}